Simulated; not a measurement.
{"formula": "K2SnBi", "space_group": "Pbcm", "property": "electric field gradients and quadrupole couplings", "method": {"name": "r²SCAN+rVV10", "program": "dft", "known_error": "In our tests on 74 crystals, 83 quadrupole couplings of various elements lay typically 10% from the measured ones, and within 25% four times in five, though small ones can be far off."}, "notes": ["The gradients are for atoms at rest. Vzz is the tensor's principal value of largest size. A coupling is the size of eQVzz/h, for the isotope's tabulated quadrupole moment Q (Stone, IAEA, INDC(NDS)-0833, 2021, and for Bi arXiv:2503.19488). A site's number counts its element's sites in the structure's order. The gradients are calculated with harder PAW data than usual, which can change the gradients at elements other than Bi by about a tenth.", "Spin–orbit coupling is left out, which can move the gradients at and beside Sn and Bi. In our tests it moved some heavy elements' by next to nothing, and Bi's in Bi₂Se₃ by over half."], "caution": "Some of these results are doubtful; see the notes after them.", "values": {"sites": {"K1": {"Vzz_1e21_V_per_m2": -1.08, "asymmetry": 0.45, "isotope": "39K", "quadrupole_coupling_size_MHz": 1.57, "highest_NQR_line_MHz": 0.81}, "K2": {"Vzz_1e21_V_per_m2": 0.83, "asymmetry": 0.54, "isotope": "39K", "quadrupole_coupling_size_MHz": 1.21, "highest_NQR_line_MHz": 0.633}, "Sn": {"Vzz_1e21_V_per_m2": 12.0, "asymmetry": 0.67}, "Bi": {"Vzz_1e21_V_per_m2": -70.0, "asymmetry": 0.37, "Vzz_axis": "at 88° to its shortest bond (to Sn)", "isotope": "209Bi", "quadrupole_coupling_size_MHz": 714, "highest_NQR_line_MHz": 118}}}, "structure": {"cell": {"a": 6.767, "b": 13.329, "c": 6.454}, "sites": [["K", "4d", 0.1122, 0.1666, 0.25], ["K", "4d", 0.3404, 0.4907, 0.25], ["Sn", "4c", 0.5906, 0.25, 0], ["Bi", "4d", 0.159, 0.8951, 0.25]], "relaxed_in": "r²SCAN+rVV10", "starting_structure": "a calculated one from the Materials Project"}, "ground_state": {"method": "r²SCAN+rVV10", "program": "dft", "energy_above_hull_meV_per_atom": 0, "magnetic_order": "none"}, "notes_on_the_results": {"notes": ["By Löwdin's projections, Bi's p orbital along the axis of Vzz holds 1.66 electrons, and the two across it 1.19 each on average. These counts move charge from anions to cations, so they compare only between sites with like neighbours, and to about 0.03 electron. In our tests such counts followed large changes of a gradient, but not always those of about 10%.", "At K1, K2 and Sn, a coarser mesh of k-points may change the gradient by up to a quarter, or by 0.04 × 10²¹ V/m² where it is small."]}, "run_times": {"this_property": ["r²SCAN+rVV10 single point with electric field gradients, 2 runs (16 atoms, 800 eV cutoff): 45 s (168 k-points) and 77 s (320 k-points) on 16 vCPUs (AMD EPYC).", "r²SCAN+rVV10 single point (16 atoms, 168 k-points): 27 s on 16 vCPUs (AMD EPYC).", "Together these used 40 vCPU-minutes."]}}